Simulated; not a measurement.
{"material": "amorphous La₁O₁.₂₉N₀.₁₄ on GaN", "family": "amorphous insulators on GaN and silicon carbide", "design": {"channel": "GaN", "host": "La", "guest": null, "share": 0.3, "nitrogen": 0.1}, "what": "one cell of amorphous La₁O₁.₂₉N₀.₁₄", "formula": "La37N5O48", "method": "Quenched from the melt with the learned potential PET-MAD, which also gave the vibrations, and relaxed with its cell in r²SCAN (our DFT code). The gap with vibrations is from one snapshot, so its difference from the gap at rest is noisy. A gap is at Γ. It passes over one filled level for every 20 anions, and up to as many empty ones that are spread over fewer than ten atoms. The optical permittivity is from r²SCAN in VASP.", "check_against_measurements": {"summary": "Barriers for holes were compared with 18 photoemission values from three groups, mostly of simple oxides on GaN. A change of insulator within one group's values was 0.63 eV off, against 1.03 eV for predicting no change, but among the metal oxides alone it was hardly better than predicting no change. Barriers for electrons failed the same check (1.6 eV off, no better than no change), and oxynitrides, the interface's own dipole and the other properties are unchecked.", "properties": {"barrier for holes": {"bar": "missed, with an error in a change of 0.63 eV, where 0.5 was allowed and predicting no change gives 1.03", "least_change_taken_as_resolved": "0.65 eV"}}, "failed": {"barrier for electrons": "an error in a change of 1.63 eV, against a bar of 0.50 and 1.60 for predicting no change"}}, "known_limit": "Against 12 measured cases on GaN and SiC, ten of this method's conduction edges were within about 0.8 eV, as often high as low. MgO's was about 3 eV too low, and that of an oxide of Al and Ti 1.5 eV too high. So a change in the barrier for electrons between insulators was no better than predicting none.", "caveats": ["By our own rule, a cell is partly crystallised if its cations' strongest Bragg peak is over half a perfect crystal's. Glassy ones have 0.15 to 0.4 of it, and some lie between.", "The hybrid's gaps of these glasses can miss those of real films by about 2 eV either way. Silica's is 9.9 eV against a measured 8.9 (Afanas'ev and Stesmans, 2000), and MgO's barriers on GaN are 2.3 eV for holes and 0.1 for electrons, against a measured 1.2 and 2.8 (Supardan and colleagues, 2019)."], "quench_ps": 13.8, "partly_crystallised": true, "density_g_cm3": 5.651, "optical_permittivity_zz": 4.238, "gap_ev": {"r2scan": 2.136, "hse06": 2.889, "dielectric_dependent_pbe0": 3.506, "dielectric_dependent_pbe0_with_vibrations": 3.386}, "cations": {"La": {"anions_around": 5.541, "median_bond_angstrom": 2.439}}, "largest_force_left_ev_angstrom": 0.012, "structure_from_learned_potential": {"lattice_angstrom": [[12.034, 0.0, 0.0], [0.0, 12.034, 0.0], [0.0, 0.0, 12.034]], "sites_fractional": [["La", 0.8625, 0.1882, 0.2941], ["La", 0.9878, 0.4156, 0.0657], ["La", 0.0386, 0.9124, 0.2766], ["La", 0.6259, 0.8211, 0.9167], ["O", 0.7996, 0.7596, 0.6055], ["La", 0.0213, 0.0716, 0.5724], ["La", 0.927, 0.6372, 0.5242], ["La", 0.5543, 0.2053, 0.4964], ["O", 0.1936, 0.3522, 0.5767], ["La", 0.7369, 0.9246, 0.5089], ["O", 0.5318, 0.9491, 0.0324], ["O", 0.9372, 0.482, 0.6591], ["La", 0.1189, 0.3097, 0.3892], ["La", 0.4535, 0.9246, 0.6326], ["N", 0.7652, 0.5375, 0.4856], ["O", 0.9899, 0.0729, 0.1778], ["O", 0.385, 0.0947, 0.5347], ["La", 0.8277, 0.3534, 0.5497], ["O", 0.4425, 0.3221, 0.6139], ["O", 0.3693, 0.2755, 0.834], ["La", 0.2806, 0.3788, 0.9595], ["O", 0.2966, 0.5121, 0.7923], ["La", 0.2012, 0.9416, 0.8345], ["O", 0.2304, 0.7618, 0.9501], ["O", 0.4824, 0.6976, 0.9933], ["La", 0.8306, 0.5321, 0.8277], ["La", 0.8849, 0.0211, 0.0177], ["O", 0.2103, 0.9473, 0.2118], ["La", 0.4697, 0.7415, 0.3623], ["La", 0.8191, 0.7465, 0.2526], ["O", 0.2905, 0.8124, 0.708], ["La", 0.1213, 0.5152, 0.7022], ["O", 0.1193, 0.2967, 0.0022], ["La", 0.3706, 0.6835, 0.8321], ["O", 0.633, 0.534, 0.7852], ["O", 0.7457, 0.1278, 0.1368], ["La", 0.4367, 0.1128, 0.9424], ["La", 0.633, 0.6495, 0.61], ["O", 0.504, 0.5858, 0.4789], ["La", 0.353, 0.4607, 0.5048], ["O", 0.3099, 0.7047, 0.2463], ["O", 0.1417, 0.0807, 0.7129], ["O", 0.8626, 0.0005, 0.6511], ["O", 0.1774, 0.5964, 0.5119], ["O", 0.488, 0.3667, 0.4008], ["O", 0.5349, 0.7822, 0.7565], ["N", 0.3437, 0.2343, 0.067], ["O", 0.3752, 0.0357, 0.7758], ["O", 0.6199, 0.0444, 0.6066], ["O", 0.7221, 0.2911, 0.3937], ["La", 0.6389, 0.4705, 0.3463], ["La", 0.3249, 0.0182, 0.3649], ["O", 0.7589, 0.9537, 0.8738], ["La", 0.8949, 0.8402, 0.7634], ["O", 0.0197, 0.5383, 0.8895], ["O", 0.6843, 0.2835, 0.6579], ["O", 0.2767, 0.0057, 0.997], ["La", 0.3471, 0.8444, 0.1003], ["O", 0.0142, 0.9062, 0.9039], ["O", 0.0382, 0.72, 0.681], ["N", 0.5718, 0.4051, 0.1421], ["La", 0.2929, 0.1985, 0.673], ["O", 0.8078, 0.7103, 0.8877], ["O", 0.9821, 0.3328, 0.2418], ["O", 0.602, 0.2161, 0.8804], ["O", 0.2621, 0.4375, 0.3271], ["O", 0.3498, 0.8481, 0.4743], ["O", 0.497, 0.1319, 0.3137], ["O", 0.9966, 0.723, 0.357], ["O", 0.8421, 0.1816, 0.9186], ["La", 0.1649, 0.6039, 0.2922], ["La", 0.6083, 0.0075, 0.2121], ["O", 0.6523, 0.6464, 0.2277], ["O", 0.9374, 0.819, 0.1225], ["N", 0.7718, 0.923, 0.311], ["La", 0.6173, 0.5619, 0.0588], ["La", 0.7026, 0.2778, 0.0302], ["La", 0.179, 0.1341, 0.1128], ["La", 0.539, 0.3643, 0.7665], ["La", 0.4106, 0.2996, 0.2369], ["N", 0.9576, 0.2178, 0.4658], ["O", 0.5837, 0.8134, 0.5086], ["O", 0.2344, 0.1865, 0.2997], ["O", 0.1154, 0.9491, 0.4545], ["La", 0.0438, 0.7138, 0.9889], ["O", 0.0712, 0.5776, 0.1269], ["O", 0.4536, 0.9017, 0.2591], ["La", 0.1829, 0.7871, 0.5516], ["La", 0.7356, 0.1188, 0.764], ["O", 0.7936, 0.4538, 0.0026]]}, "structure_after_r2scan": {"lattice_angstrom": [[11.92, 0.39, 0.299], [0.39, 12.093, -0.1], [0.299, -0.1, 12.206]], "sites_fractional": [["La", 0.865, 0.1921, 0.2917], ["La", 0.9829, 0.425, 0.0712], ["La", 0.038, 0.9103, 0.273], ["La", 0.6239, 0.823, 0.9101], ["O", 0.8044, 0.7519, 0.6067], ["La", 0.0204, 0.0724, 0.5733], ["La", 0.9351, 0.6279, 0.5195], ["La", 0.5544, 0.2028, 0.497], ["O", 0.1888, 0.3581, 0.5795], ["La", 0.743, 0.9162, 0.5088], ["O", 0.5293, 0.9549, 0.0353], ["O", 0.9357, 0.4789, 0.6603], ["La", 0.1125, 0.32, 0.3946], ["La", 0.4512, 0.9257, 0.6302], ["N", 0.7745, 0.534, 0.4797], ["O", 0.9886, 0.0679, 0.1698], ["O", 0.3823, 0.0962, 0.5363], ["La", 0.823, 0.3535, 0.5541], ["O", 0.4377, 0.3206, 0.6156], ["O", 0.3572, 0.279, 0.8367], ["La", 0.2683, 0.3871, 0.9684], ["O", 0.3034, 0.5201, 0.7894], ["La", 0.2007, 0.9512, 0.8403], ["O", 0.2371, 0.7712, 0.954], ["O", 0.4848, 0.7052, 0.9901], ["La", 0.8265, 0.5306, 0.8295], ["La", 0.8843, 0.0188, 0.0127], ["O", 0.2123, 0.9563, 0.2197], ["La", 0.4775, 0.7417, 0.3611], ["La", 0.8245, 0.7405, 0.2509], ["O", 0.2883, 0.8154, 0.7112], ["La", 0.1198, 0.5159, 0.7084], ["O", 0.1108, 0.2983, 0.0037], ["La", 0.3767, 0.6864, 0.8306], ["O", 0.6338, 0.5275, 0.7715], ["O", 0.7429, 0.1322, 0.1371], ["La", 0.4304, 0.1187, 0.9417], ["La", 0.6357, 0.6483, 0.6062], ["O", 0.5041, 0.584, 0.4818], ["La", 0.3501, 0.4627, 0.5056], ["O", 0.3219, 0.7062, 0.243], ["O", 0.1404, 0.0799, 0.7083], ["O", 0.8647, 0.9927, 0.648], ["O", 0.1825, 0.6021, 0.4996], ["O", 0.4876, 0.3639, 0.4006], ["O", 0.536, 0.7838, 0.7523], ["N", 0.3391, 0.2474, 0.0727], ["O", 0.3736, 0.0395, 0.7787], ["O", 0.6196, 0.0392, 0.6065], ["O", 0.7214, 0.29, 0.4015], ["La", 0.6381, 0.4666, 0.3504], ["La", 0.3266, 0.0212, 0.3676], ["O", 0.7566, 0.9533, 0.8728], ["La", 0.8954, 0.8332, 0.7614], ["O", 0.0192, 0.5343, 0.888], ["O", 0.6791, 0.2761, 0.6569], ["O", 0.2707, 0.0172, 0.0008], ["La", 0.3527, 0.8516, 0.1023], ["O", 0.0133, 0.8966, 0.8959], ["O", 0.0424, 0.7055, 0.6819], ["N", 0.5716, 0.4105, 0.1509], ["La", 0.2873, 0.2028, 0.6772], ["O", 0.8008, 0.7102, 0.8857], ["O", 0.9838, 0.3299, 0.2382], ["O", 0.5951, 0.2245, 0.8828], ["O", 0.264, 0.4357, 0.3279], ["O", 0.3493, 0.8532, 0.4763], ["O", 0.4976, 0.1296, 0.315], ["O", 0.9936, 0.711, 0.3487], ["O", 0.8379, 0.1717, 0.9132], ["La", 0.1784, 0.6051, 0.2819], ["La", 0.6112, 0.0054, 0.2097], ["O", 0.6499, 0.6478, 0.2376], ["O", 0.9527, 0.8074, 0.1215], ["N", 0.7769, 0.917, 0.3102], ["La", 0.6114, 0.5674, 0.0732], ["La", 0.6985, 0.2793, 0.0275], ["La", 0.173, 0.1461, 0.1251], ["La", 0.5274, 0.3681, 0.7654], ["La", 0.4105, 0.3023, 0.2397], ["N", 0.959, 0.2161, 0.4609], ["O", 0.5896, 0.8108, 0.5039], ["O", 0.2309, 0.1914, 0.3084], ["O", 0.0966, 0.9345, 0.4562], ["La", 0.0571, 0.7099, 0.9823], ["O", 0.1042, 0.5614, 0.1111], ["O", 0.459, 0.9013, 0.2591], ["La", 0.1868, 0.7859, 0.5552], ["La", 0.7298, 0.114, 0.763], ["O", 0.7886, 0.4545, 0.0052]]}, "run_times": ["r²SCAN and HSE06 on the channel's crystal in our DFT code (4 atoms): 11 s on 16 vCPUs (Intel Xeon).", "melt, quench and vibrations of the glass with PET-MAD, 6 runs (90 atoms): 1,530 to 3,086 s each on 4 vCPUs (AMD EPYC).", "r²SCAN relaxation of the glass in our DFT code, 6 runs (90 atoms): 169 to 448 s each on 16 vCPUs (AMD EPYC, Intel Xeon).", "levels of the glass in our DFT code, once with HSE06 and twice with dielectric-dependent PBE0, 6 runs (90 atoms): 265 to 980 s each on 16 vCPUs (AMD EPYC, Intel Xeon).", "melt and quench of the insulator on the channel with PET-MAD, 10 runs (274 atoms): 891 to 1,240 s each on 16 vCPUs (Intel Xeon).", "r²SCAN relaxation of the stack in our DFT code, 10 runs (364 atoms): 626 to 1,572 s each on 16 vCPUs (Intel Xeon)."]}